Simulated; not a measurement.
{"formula": "Mn", "space_group": "Im-3m", "property": "plasma frequency and Fermi velocity", "method": {"name": "r²SCAN", "program": "The DFT code and BoltzTraP2 26.3.1", "known_error": "In our tests on 28 metals, its plasma frequencies missed the measured ones by 13% in the median and were mostly too high, most of all in the magnets Fe and FeSn, at 1.7 and 2.6 times the measured."}, "notes": ["BoltzTraP2 interpolated the bands from 1003 irreducible k-points. The sums over the Fermi surface are at 300 K, without spin–orbit coupling. The plasma frequency is Drude's, unscreened. All electrons are taken to have one mean free path λ, which isn't calculated. Correlations that make electrons heavier are left out.", "These are the figures of the magnetic order that is given, and can change much with that order.", "The remaining notes are on the crystal's structure and ground state.", "r²SCAN can give a metal moments that are too large, or that the real one lacks, and can choose the wrong order.", "r²SCAN's large moments on Mn made several metals' volumes over 5% too large in our tests."], "values": {"plasma_frequency_eV": 5.9, "rms_fermi_velocity_1e5_m_per_s": 5.3, "resistivity_times_mean_free_path_1e-16_ohm_m2": 7.7}, "structure": {"cell": {"a": 3.102}, "sites": [["Mn", "2a", 0, 0, 0]], "relaxed_in": "r²SCAN", "starting_structure": "a calculated one from the Open Quantum Materials Database"}, "ground_state": {"method": "r²SCAN", "program": "dft", "energy_above_hull_meV_per_atom": 0, "magnetic_order": "antiferromagnetic"}, "notes_on_the_results": {"notes": ["On their own k-mesh, these sums have 0.71 states per eV and atom at the Fermi level.", "The remaining notes are on the crystal's structure and ground state.", "The crystal's relaxation began in space group P6_3/mmc with 4 atoms in the primitive cell, and didn't keep that symmetry, though it ended within 0.03 Å of some that it had lacked."]}, "run_times": {"this_property": ["r²SCAN single point with band energies, 2 runs (2 atoms, 6,776 k-points, spin-polarised): 28 s (bands at 396 k-points) and 28 s (bands at 320 k-points) on 4 vCPUs (AMD EPYC).", "r²SCAN single point with band energies (2 atoms, 6,776 k-points, bands at 1,003 k-points, spin-polarised): 9 s on 16 vCPUs (AMD EPYC).", "BoltzTraP2, band interpolation and Boltzmann transport, 2 runs (2 atoms, 4 bands): 14 s (396 irreducible k-points) and 20 s (1,003 irreducible k-points) on 4 vCPUs (AMD EPYC).", "Together these used 8.4 vCPU-minutes."]}}